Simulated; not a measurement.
{"formula": "FrAuBr4", "space_group": "P2_1/c", "property": "electric field gradients and quadrupole couplings", "method": {"name": "r²SCAN+rVV10", "program": "dft", "known_error": "These runs use's own PAW data, which differ from the ground state's."}, "notes": ["The gradients are for atoms at rest. Vzz is the tensor's principal value of largest size. A coupling is the size of eQVzz/h, for the isotope's tabulated quadrupole moment Q (Stone, IAEA, INDC(NDS)-0833, 2021). A site's number counts its element's sites in the structure's order.", "Spin–orbit coupling is left out, which can move the gradients at and beside Au. In our tests it moved some heavy elements' by next to nothing, and Bi's in Bi₂Se₃ by over half.", "We haven't compared a gradient at Fr with measurement, so the known error doesn't cover it.", "The remaining notes are on the crystal's structure and ground state.", "Nearly all the compounds of Fr from which the hull is built are copies of like elements' compounds, so a missing competing phase is likelier than usual.", "In our tests on compounds of Rh, Ir, Pd, Pt or Au with oxygen or a halogen, the gap in r²SCAN+rVV10 was typically 30 to 50% narrower than HSE06's, which may itself be too wide.", "With spin–orbit coupling a gap in r²SCAN+rVV10 is usually too narrow, so it needn't be nearer the real one than the gap without."], "values": {"sites": {"Fr": {"Vzz_1e21_V_per_m2": -8.74, "asymmetry": 0.58}, "Au": {"Vzz_1e21_V_per_m2": 4.57, "asymmetry": 0.47, "Vzz_axis": "at 89° to its shortest bond (to Br)", "isotope": "197Au", "quadrupole_coupling_size_MHz": 60.5, "highest_NQR_line_MHz": 31.3}, "Br1": {"Vzz_1e21_V_per_m2": 59.0, "asymmetry": 0.12, "isotope": "79Br", "quadrupole_coupling_size_MHz": 441, "highest_NQR_line_MHz": 221}, "Br2": {"Vzz_1e21_V_per_m2": 60.1, "asymmetry": 0.09, "isotope": "79Br", "quadrupole_coupling_size_MHz": 448, "highest_NQR_line_MHz": 224}}}, "structure": {"cell": {"a": 7.625, "b": 6.472, "c": 10.464, "beta": 122.08}, "sites": [["Fr", "2a", 0, 0, 0], ["Au", "2d", 0.5, 0, 0.5], ["Br", "4e", 0.1271, 0.0081, 0.3933], ["Br", "4e", 0.4516, 0.7117, 0.3311]], "relaxed_in": "r²SCAN+rVV10", "starting_structure": "a guess, made by putting other elements into another crystal's structure, with its cell estimated from like compounds, by learned potentials and a fit to DFT's volumes"}, "ground_state": {"method": "r²SCAN+rVV10", "program": "dft", "energy_above_hull_meV_per_atom": 0, "magnetic_order": "none"}, "notes_on_the_results": {"notes": ["By Löwdin's projections in the DFT code, Au's d orbitals hold 9.36 electrons, and dxy + dx²−y² − (dxz + dyz)/2 − dz² is −0.50, with z along the axis of Vzz. These counts move charge from anions to cations, so they compare only between sites with like neighbours, and to about 0.03 electron. A positive imbalance makes Vzz more positive, but uneven p orbitals, which aren't counted, often outweigh it.", "The gradient at Au is less sure than the known error says. Those of linear gold(I) were 11 to 38% too small, and those of square-planar gold(III) up to 1.9 mm/s off, most of all where the measured one is near zero."]}, "run_times": {"this_property": ["r²SCAN+rVV10 single point with electric field gradients (12 atoms, 90 k-points): 26 s on 4 vCPUs (Intel Xeon).", "r²SCAN+rVV10 single point (12 atoms, 90 k-points): 15 s on 16 vCPUs (Intel Xeon).", "Together these used 5.7 vCPU-minutes."]}}